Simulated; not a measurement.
{"formula": "Sc2InIO8", "space_group": "Cmmm", "property": "Bader charges", "method": {"name": "r²SCAN, with Bader's analysis of the density", "program": "our DFT code", "known_error": "In our tests on over 100 crystals, our DFT code's and VASP's mean charges of an element differed by 0.01 e in the median, and by about 0.3 e at most, in perchlorates, where our DFT code's match a calculation with all the electrons."}, "notes": ["Sites are numbered by element in the order of the structure's list, and are given only where an element's atoms differ by 0.05 e or more.", "A Bader charge is not an oxidation state: in a salt it's usually smaller, and in an alloy it also counts how the atoms share the space.", "Our own script averages the atoms' charges, and gives any maximum of the density on a bond between two like atoms of a non-metal or metalloid to those atoms.", "The values leave out spin–orbit coupling.", "The remaining notes are on the crystal's structure and ground state.", "The gap of an oxide of Zn, Cd, In or tetravalent Sn in r²SCAN is often half the real one."], "values": {"mean_charges_e": {"Sc": 2.15, "In": 2.02, "I": 3.71, "O": -1.25}, "charges_of_unlike_sites_e": {"O1": -1.3, "O2": -1.25, "O3": -1.23}, "mean_basin_volumes_Å3": {"Sc": 8.5, "In": 11.9, "I": 8.3, "O": 13.5}}, "structure": {"cell": {"a": 6.625, "b": 6.818, "c": 6.439}, "sites": [["Sc", "4k", 0, 0, 0.2432], ["In", "2b", 0.5, 0, 0], ["I", "2c", 0.5, 0, 0.5], ["O", "4g", 0.1912, 0, 0], ["O", "4h", 0.2168, 0, 0.5], ["O", "8n", 0, 0.3119, 0.2854]], "relaxed_in": "r²SCAN", "starting_structure": "a calculated one from the Alexandria database"}, "ground_state": {"method": "r²SCAN", "program": "our DFT code", "energy_above_hull_meV_per_atom": 0, "magnetic_order": "none"}, "run_times": {"this_property": ["Our DFT code, r²SCAN single point with Bader charges (12 atoms, 256 k-points): 32 s on 4 vCPUs (Intel Xeon)."]}}